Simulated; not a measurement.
{"formula": "Sr2Mg5Zn3", "space_group": "Cmc2_1", "property": "Bader charges", "method": {"name": "r²SCAN, with Bader's analysis of the density", "program": "our DFT code", "known_error": "In our tests on over 100 crystals, our DFT code's and VASP's mean charges of an element differed by 0.01 e in the median, and by about 0.3 e at most, in perchlorates, where our DFT code's match a calculation with all the electrons."}, "notes": ["Sites are numbered by element in the order of the structure's list, and are given only where an element's atoms differ by 0.05 e or more.", "A Bader charge is not an oxidation state: in a salt it's usually smaller, and in an alloy it also counts how the atoms share the space.", "Our own script averages the atoms' charges, and gives any maximum of the density on a bond between two like atoms of a non-metal or metalloid to those atoms.", "Electrons between the atoms, as in an electride, count as an atom's unless the density has a maximum there."], "values": {"mean_charges_e": {"Sr": 1.24, "Mg": 1.0, "Zn": -2.49}, "charges_of_unlike_sites_e": {"Mg1": 0.73, "Mg2": 0.94, "Mg3": 1.26, "Mg4": 1.08, "Mg5": 0.98, "Zn1": -2.22, "Zn2": -2.91, "Zn3": -2.35}, "mean_basin_volumes_Å3": {"Sr": 21.4, "Mg": 13.9, "Zn": 45.1}}, "structure": {"cell": {"a": 4.649, "b": 28.032, "c": 7.593}, "sites": [["Sr", "4a", 0, 0.0223, 0], ["Sr", "4a", 0, 0.3226, 0.0582], ["Mg", "4a", 0, 0.0988, 0.3692], ["Mg", "4a", 0, 0.2094, 0.2504], ["Mg", "4a", 0, 0.2094, 0.8668], ["Mg", "4a", 0, 0.3686, 0.5393], ["Mg", "4a", 0, 0.4412, 0.1739], ["Zn", "4a", 0, 0.1148, 0.7503], ["Zn", "4a", 0, 0.2667, 0.5592], ["Zn", "4a", 0, 0.4529, 0.795]], "relaxed_in": "r²SCAN", "starting_structure": "a calculated one from the Alexandria database"}, "ground_state": {"method": "r²SCAN", "program": "our DFT code", "energy_above_hull_meV_per_atom": 51, "magnetic_order": "none"}, "run_times": {"this_property": ["Our DFT code, r²SCAN single point with Bader charges (20 atoms, 288 k-points): 65 s on 16 vCPUs (Intel Xeon)."]}}